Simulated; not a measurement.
{"material": "amorphous SiO₂/largely crystalline HfO₂ with an oxide layer of 50% Hg and 50% Yb", "family": "dipole layers between amorphous silica and largely crystalline hafnia", "design": {"dopant": "Yb", "codopant": "Hg", "share": 50}, "added_cations_1e14_per_cm2": {"Hg": 3.63, "Yb": 3.63}, "method": "Learned potentials made this structure. NEP89 quenched the two films, and PET-MAD relaxed them, and then, with every mass set to 25 u, melted the middle of the stack at 5000 K, held it at 3200 K for 4.5 ps, cooled it to 1400 K in 9 ps and then to 100 K, and relaxed it. r²SCAN in VASP at 420 eV (PAW, Γ point, dipole correction) then relaxed it for up to 12 steps, towards 0.12 eV/Å. Atoms tagged 0 stayed where the potentials put them, and those tagged 2 moved as one body. A threshold shift is the vacuum step of a blank, which is the same stack with a layer of HfO₂, less this stack's. The learned potential is poor for open 4f shells, so it melted Lu in place of Yb, and only the DFT relaxation tells the two apart. There Yb is trivalent, with its 4f electrons held in the core, so their levels are left out of the gap. Our DFT code has no PAW file of Eu, Gd or Yb with 4f in the core, so VASP calculated these cells. The undoped ones are our DFT code's.", "check_against_measurements": "This method missed its check: for six elements, differences between mean shifts were 0.32 V off, where 0.25 was allowed and predicting no change gives 0.44. That supports a large change's direction, and not its size. The other quantities are unchecked. No measured shift was compared for Hg. No measured shift was compared for Yb.", "limits": "There is no silicon channel, gate metal or fixed charge, and the layer was put at the interface by hand. The potentials have no explicit long-range electrostatics. PET-MAD's energies favour large dipoles more than r²SCAN's do, so it probably exaggerates differences between layers. The slab's free faces can set its gap. The melt's height is fixed by an assumed volume for each oxide, which the added thickness mostly repeats.", "note": "This is one small glass. Its step scatters from glass to glass by 0.6 to 1.2 V, depending on the layer, so only the mean of many is a prediction. A state's shares are of its weight inside VASP's PAW spheres, and another division would give other shares.", "zero_of_the_shifts": "The blank only adds HfO₂ to HfO₂, which should shift nothing, yet its vacuum step lies 0.26 ± 0.05 V from that of the stack with no layer, for an unknown cause. So the zero of these shifts is unsure by about that much, and those from the blank were mostly more negative than the measured ones.", "r2SCAN": {"vacuum_step_hafnia_less_silica_eV": -0.616, "slab_gap_eV": 1.48, "highest_filled_state_shares": {"O": 0.94, "Si": 0.0, "Hf": 0.05, "Hg": 0.0, "Yb": 0.01}, "lowest_empty_state_shares": {"O": 0.49, "Si": 0.0, "Hf": 0.04, "Hg": 0.43, "Yb": 0.03}, "threshold_shift_V": -0.158, "largest_force_left_eV_per_angstrom": 0.733, "dopants": {"Hg": {"effective_coordination_number": 2.87, "oxygen_bond_angstrom": 2.153, "share_of_its_oxygens_on_Si": 0.46, "share_of_its_oxygens_on_Hf": 0.62}, "Yb": {"effective_coordination_number": 5.65, "oxygen_bond_angstrom": 2.206, "share_of_its_oxygens_on_Si": 0.22, "share_of_its_oxygens_on_Hf": 0.78}}, "Si_O_Si_bridges": 44, "oxygens_on_one_Si": 8, "O_O_bonds": 0}, "structure_from_the_learned_potentials": {"cell_angstrom": [10.5, 10.5, 29.0], "elements": "O O O O O O Si O O O O Si O Si O O O O O O Si Si O O O Si O O Si Si O O Si O O O Si Si O O O Si O Si O Si O O O O O Si Si Si O O Si Si O Si O Si O Si O O O Si O O O Si O O O Hf O O O Hf Hf Hf O O O Hf Hf O O O O O O O O O O O Hf O O Hf O Hf O Hf O O Hf Hf O O Hf O O Hf Hf Hf O O O O O Hf Hf Hf O O O O O O Hf O O O Hf Hf O O Hf Hf O O Hg O O O O O Yb O O O Hg Hg O Yb Yb Yb O Hg", "tags": "100011010110110101000100011010111101001101001011100110001101101100100010121122221211212212122221111112212112212121122112222121111212211211122212111111111111111111", "positions_angstrom": [[10.401, 5.226, 12.57], [0.661, 9.747, 8.174], [6.392, 0.08, 5.909], [7.056, 6.276, 7.799], [9.22, 1.541, 11.794], [6.616, 4.505, 9.746], [3.548, 4.322, 8.421], [5.104, 0.836, 14.857], [1.014, 5.761, 5.551], [1.051, 9.346, 10.648], [6.24, 7.421, 13.488], [2.032, 4.522, 5.85], [4.288, 7.048, 11.663], [7.277, 9.268, 9.873], [0.21, 8.219, 6.056], [8.592, 2.143, 9.442], [8.786, 9.761, 6.899], [3.651, 5.42, 9.598], [6.623, 9.384, 8.323], [3.448, 2.837, 9.068], [7.683, 5.137, 8.73], [5.438, 8.078, 12.245], [4.848, 4.446, 7.452], [6.923, 8.059, 5.974], [3.56, 4.6, 5.198], [10.37, 5.904, 9.477], [4.968, 4.483, 11.716], [0.083, 6.417, 7.962], [1.468, 10.378, 9.472], [8.781, 2.547, 7.923], [8.874, 8.836, 9.869], [2.462, 5.11, 11.909], [4.324, 10.054, 14.282], [4.81, 9.478, 12.803], [0.452, 0.403, 5.796], [1.015, 2.91, 12.132], [10.4, 6.648, 6.352], [6.131, 1.59, 6.476], [0.626, 4.576, 10.04], [9.596, 8.432, 12.369], [1.228, 3.154, 5.401], [0.994, 4.48, 11.662], [7.602, 1.926, 7.036], [0.953, 1.858, 6.362], [0.34, 7.062, 10.452], [5.069, 4.354, 5.845], [8.774, 5.794, 9.722], [6.404, 8.331, 10.892], [6.82, 2.579, 11.451], [2.431, 1.623, 6.972], [10.278, 2.245, 7.416], [0.349, 1.471, 11.784], [7.938, 1.617, 10.822], [3.51, 1.493, 8.164], [5.62, 2.829, 5.524], [5.017, 1.381, 7.63], [10.178, 8.475, 10.871], [6.515, 4.171, 11.363], [8.871, 6.285, 5.866], [3.851, 5.55, 11.224], [0.912, 1.216, 10.245], [7.275, 6.494, 6.207], [7.525, 4.889, 12.373], [1.199, 10.428, 14.448], [2.263, 4.556, 7.462], [8.531, 4.134, 7.791], [7.191, 0.238, 10.524], [10.399, 9.663, 6.728], [6.222, 5.468, 5.452], [3.064, 0.186, 8.973], [0.582, 0.449, 13.017], [7.186, 9.444, 6.788], [2.184, 4.182, 17.912], [4.124, 10.289, 23.79], [0.632, 9.256, 19.862], [9.324, 8.228, 19.692], [9.36, 2.643, 21.788], [7.62, 7.849, 23.744], [7.626, 10.292, 23.792], [5.871, 3.89, 23.372], [5.979, 2.791, 19.581], [7.623, 1.232, 22.267], [2.405, 9.338, 17.938], [4.066, 9.258, 20.037], [4.121, 2.596, 23.739], [0.668, 0.234, 18.458], [4.126, 6.476, 22.266], [9.373, 0.112, 21.978], [4.077, 3.528, 16.155], [4.12, 5.04, 23.798], [7.582, 9.221, 19.556], [2.366, 2.636, 21.787], [0.626, 5.036, 23.802], [9.368, 7.89, 21.786], [5.875, 0.113, 21.975], [7.634, 1.55, 20.098], [2.413, 1.402, 18.223], [5.802, 6.563, 18.112], [2.386, 2.93, 19.621], [7.577, 6.731, 20.094], [7.599, 4.045, 19.751], [5.876, 9.142, 23.364], [5.869, 2.64, 21.784], [4.14, 5.041, 17.612], [7.621, 5.041, 23.802], [9.364, 2.907, 19.638], [6.142, 4.012, 17.659], [0.616, 2.594, 23.742], [9.37, 3.891, 23.376], [5.791, 7.949, 19.628], [5.875, 5.361, 21.982], [5.595, 1.393, 18.04], [7.623, 6.48, 22.272], [9.548, 9.48, 17.823], [7.653, 1.222, 16.435], [2.377, 9.138, 23.365], [0.627, 6.474, 22.27], [7.467, 10.175, 17.638], [0.689, 6.5, 16.461], [2.382, 7.885, 21.78], [7.616, 2.598, 23.745], [4.13, 7.847, 23.738], [9.374, 5.364, 21.99], [2.432, 7.989, 19.697], [4.123, 1.227, 22.264], [0.649, 5.514, 18.307], [0.677, 6.706, 20.062], [9.316, 6.895, 18.225], [0.638, 3.98, 19.899], [0.631, 7.844, 23.736], [4.139, 1.456, 20.169], [2.374, 5.358, 21.98], [9.374, 9.143, 23.37], [0.644, 1.421, 20.155], [2.775, 0.012, 14.107], [0.624, 10.285, 23.795], [7.639, 5.508, 18.205], [4.059, 0.111, 18.6], [4.134, 6.784, 20.228], [2.371, 0.11, 21.976], [0.622, 1.226, 22.269], [2.372, 3.89, 23.372], [4.2, 3.927, 19.499], [5.876, 7.889, 21.78], [9.378, 2.585, 16.099], [2.606, 6.666, 18.19], [7.805, 6.172, 16.207], [7.519, 8.858, 16.194], [0.916, 1.073, 15.638], [4.103, 6.29, 16.043], [5.985, 7.371, 15.674], [9.779, 1.671, 18.084], [0.77, 9.009, 15.117], [9.433, 4.35, 18.027], [2.43, 2.449, 15.779], [8.385, 6.765, 12.42], [5.563, 9.306, 17.99], [2.495, 7.755, 16.264], [9.439, 7.761, 16.227], [5.884, 2.299, 16.133], [4.278, 8.819, 15.339], [9.497, 4.04, 14.042]]}, "structure_after_r2SCAN": {"cell_angstrom": [10.5, 10.5, 29.0], "elements": "O O O O O O Si O O O O Si O Si O O O O O O Si Si O O O Si O O Si Si O O Si O O O Si Si O O O Si O Si O Si O O O O O Si Si Si O O Si Si O Si O Si O Si O O O Si O O O Si O O O Hf O O O Hf Hf Hf O O O Hf Hf O O O O O O O O O O O Hf O O Hf O Hf O Hf O O Hf Hf O O Hf O O Hf Hf Hf O O O O O Hf Hf Hf O O O O O O Hf O O O Hf Hf O O Hf Hf O O Hg O O O O O Yb O O O Hg Hg O Yb Yb Yb O Hg", "tags": "100011010110110101000100011010111101001101001011100110001101101100100010121122221211212212122221111112212112212121122112222121111212211211122212111111111111111111", "positions_angstrom": [[10.484, 5.191, 12.49], [0.661, 9.747, 8.174], [6.392, 0.08, 5.909], [7.056, 6.276, 7.799], [9.233, 1.724, 11.77], [6.612, 4.479, 9.722], [3.548, 4.322, 8.421], [5.39, 0.902, 14.265], [1.014, 5.761, 5.551], [1.146, 9.32, 10.624], [6.355, 7.585, 13.212], [2.032, 4.522, 5.85], [4.322, 7.054, 11.55], [7.397, 9.224, 9.787], [0.21, 8.219, 6.056], [8.525, 2.103, 9.42], [8.786, 9.761, 6.899], [3.65, 5.432, 9.574], [6.623, 9.384, 8.323], [3.448, 2.837, 9.068], [7.683, 5.137, 8.73], [5.526, 8.086, 11.932], [4.848, 4.446, 7.452], [6.923, 8.059, 5.974], [3.56, 4.6, 5.198], [10.407, 5.877, 9.461], [4.967, 4.455, 11.686], [0.083, 6.417, 7.962], [1.486, 10.365, 9.436], [8.781, 2.547, 7.923], [8.995, 8.8, 9.798], [2.506, 5.146, 11.908], [4.542, 10.174, 13.696], [4.942, 9.581, 12.221], [0.452, 0.403, 5.796], [1.142, 2.88, 12.065], [10.4, 6.648, 6.352], [6.131, 1.59, 6.476], [0.677, 4.548, 10.009], [9.661, 8.374, 12.332], [1.228, 3.154, 5.401], [1.09, 4.438, 11.611], [7.602, 1.926, 7.036], [0.953, 1.858, 6.362], [0.41, 7.025, 10.436], [5.069, 4.354, 5.845], [8.806, 5.759, 9.727], [6.534, 8.134, 10.626], [6.717, 2.482, 11.398], [2.431, 1.623, 6.972], [10.278, 2.245, 7.416], [0.341, 1.532, 11.65], [7.929, 1.585, 10.82], [3.51, 1.493, 8.164], [5.62, 2.829, 5.524], [5.017, 1.381, 7.63], [10.273, 8.452, 10.839], [6.495, 4.093, 11.312], [8.871, 6.285, 5.866], [3.883, 5.545, 11.18], [0.823, 1.202, 10.117], [7.275, 6.494, 6.207], [7.522, 4.771, 12.334], [1.485, 10.448, 14.028], [2.263, 4.556, 7.462], [8.531, 4.134, 7.791], [7.336, 0.113, 10.606], [10.399, 9.663, 6.728], [6.222, 5.468, 5.452], [3.064, 0.186, 8.973], [0.59, 0.422, 12.788], [7.186, 9.444, 6.788], [2.728, 4.119, 17.12], [4.664, 10.303, 22.96], [1.176, 9.24, 19.095], [9.922, 8.121, 18.879], [9.901, 2.656, 20.958], [8.161, 7.863, 22.914], [8.166, 10.305, 22.963], [6.412, 3.904, 22.542], [6.495, 2.738, 18.79], [8.163, 1.245, 21.437], [2.932, 9.276, 17.18], [4.644, 9.253, 19.176], [4.662, 2.61, 22.91], [1.194, 0.152, 17.672], [4.667, 6.49, 21.436], [9.914, 0.126, 21.149], [4.608, 3.529, 15.39], [4.661, 5.053, 22.968], [8.174, 9.188, 18.674], [2.907, 2.65, 20.957], [1.167, 5.05, 22.972], [9.909, 7.904, 20.957], [6.416, 0.127, 21.145], [8.105, 1.54, 19.341], [2.961, 1.338, 17.458], [6.398, 6.569, 17.338], [2.898, 2.89, 18.825], [8.101, 6.716, 19.291], [8.209, 3.999, 18.907], [6.416, 9.155, 22.535], [6.409, 2.653, 20.954], [4.644, 4.991, 16.867], [8.162, 5.054, 22.972], [9.861, 2.736, 18.883], [6.652, 3.99, 16.9], [1.157, 2.608, 22.913], [9.911, 3.904, 22.547], [6.357, 7.978, 18.849], [6.415, 5.374, 21.152], [6.246, 1.332, 17.217], [8.164, 6.493, 21.442], [10.197, 9.278, 17.014], [8.226, 1.177, 15.342], [2.917, 9.152, 22.535], [1.167, 6.487, 21.44], [8.138, 10.218, 16.886], [1.145, 6.36, 15.658], [2.923, 7.899, 20.95], [8.156, 2.611, 22.915], [4.671, 7.86, 22.908], [9.915, 5.378, 21.16], [2.975, 7.981, 18.905], [4.663, 1.241, 21.435], [1.194, 5.475, 17.543], [1.182, 6.714, 19.255], [9.833, 6.697, 17.448], [1.088, 3.944, 19.01], [1.172, 7.858, 22.907], [4.727, 1.433, 19.31], [2.915, 5.372, 21.15], [9.914, 9.156, 22.54], [1.193, 1.442, 19.299], [3.002, 0.184, 13.534], [1.165, 10.299, 22.966], [8.127, 5.463, 17.556], [4.631, 0.084, 17.75], [4.689, 6.793, 19.366], [2.912, 0.124, 21.146], [1.162, 1.24, 21.44], [2.913, 3.903, 22.542], [4.72, 3.896, 18.709], [6.416, 7.902, 20.95], [9.723, 2.572, 15.612], [3.018, 6.59, 17.447], [8.259, 6.077, 15.455], [8.158, 8.862, 15.491], [1.273, 1.017, 15.303], [4.596, 6.332, 15.407], [6.302, 7.691, 15.335], [9.937, 1.23, 17.504], [1.232, 8.957, 14.577], [9.993, 4.123, 17.021], [2.894, 2.427, 15.18], [8.361, 6.722, 12.157], [6.147, 9.248, 17.11], [2.913, 7.644, 15.521], [10.003, 7.774, 15.433], [6.407, 2.33, 15.334], [4.541, 8.944, 14.751], [9.302, 4.901, 14.141]]}, "run_times": ["melt and quench of 2 cells with the learned potential PET-MAD, 64 runs (162 atoms): 2,066 to 5,110 s each on 4 vCPUs (AMD EPYC, Intel Xeon).", "r²SCAN relaxation in VASP, 114 runs (162 atoms): 1,235 to 19,064 s each on 16 vCPUs (AMD EPYC, Intel Xeon).", "HSE06 single point in VASP, 3 runs (162 atoms): 1,603 to 1,974 s each on 16 vCPUs (AMD EPYC)."]}